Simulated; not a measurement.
{"formula": "NiAuSe4", "space_group": "P2/m", "property": "magnetocrystalline anisotropy and orbital moments", "method": {"name": "r²SCAN with spin–orbit coupling, in the projected form, by second variation, summed by tetrahedra", "program": "dft", "known_error": "On 20 ferromagnetic metals in our tests, given their measured structures and orders, it had the measured easy direction for 16 and the anisotropy constant within a factor of two for 10, but another order can reverse its sign. r²SCAN has no unique form for spins that can tilt. On 60 random magnets with small cells, in the DFT code but with smearing, older PAW data and coarser k-meshes, the spin–orbit part in its multicollinear form, which we trust less, differed from the projected form's by a median of 21%, and had the other sign for 6. In the projected form, second variation came within 10% of self-consistent runs for 56 of the 58 of those that had both."}, "notes": ["With so heavy an element, second variation can be a third off a self-consistent result.", "The anisotropy is for 0 K, and includes the dipolar energy. We haven't tested the orbital moments against measurements.", "An element's sites are numbered as they come in the structure.", "The remaining notes are on the crystal's structure and ground state.", "Without a U, r²SCAN can turn an insulating sulfide or selenide with moments into a metal, as r²SCAN did GaV₄S₈ in our tests, though most such metals had no gap in HSE06 either.", "r²SCAN can give a metal moments that are too large, or that the real one lacks, and can choose the wrong order."], "structure": {"cell": {"a": 4.894, "b": 3.691, "c": 7.164, "beta": 88.73}, "sites": [["Ni", "1a", 0, 0, 0], ["Au", "1f", 0, 0.5, 0.5], ["Se", "2m", 0.208, 0, 0.6848], ["Se", "2n", 0.3025, 0.5, 0.0987]], "relaxed_in": "r²SCAN", "starting_structure": "a calculated one from the Alexandria database"}, "values": {"anisotropy_constant_MJ_per_m3": 0.58, "anisotropy_energy_meV_per_magnetic_atom": 0.47, "easy_axis": "[1 0 −0.64]", "hard_axis": "[1 0 0.73]", "direction_is_clear_of_the_k_point_error": true, "spin_magnetisation_T": 0.09, "orbital_moments_μB": {"spins along [1 0 −0.64]": {"Ni": 0.05, "Au": 0.007, "Se1": 0.0, "Se2": -0.015}, "spins along b": {"Ni": 0.054, "Au": -0.002, "Se1": -0.002, "Se2": -0.004}}}, "ground_state": {"method": "r²SCAN", "program": "dft", "energy_above_hull_meV_per_atom": 11, "magnetic_order": "ferromagnetic"}, "notes_on_the_results": {"notes": ["Spin–orbit coupling is added to the collinear state by second variation. In r²SCAN the spin moments within atomic spheres are Ni 0.89 μB.", "The easiest direction is [1 0 −0.64]. Spins along b cost 0.47 meV per magnetic atom more, and along [1 0 0.73], the hardest, 0.56. The barrier between the first two is K = 0.58 MJ/m³, to within about 0.02 from the k-points and how they are summed.", "In meV per magnetic atom, the energy along b less that along [1 0 −0.64] is made of +0.46 from spin–orbit coupling in second variation with smearing, +0.01 from removing the smearing and +0.00 from the dipolar fields between the atoms (without a sample's shape). Half the change in each element's spin–orbit energy is Ni −0.07, Au −0.08, Se +0.59. That splits what two elements cause together equally between them, and would add up to the first part if second order were exact.", "Orbital moments are means over a site's atoms, projected on orthogonalised (Löwdin) atomic orbitals, in second variation, and positive where parallel to the atom's spin.", "The anisotropy field 2|K|/M would be 15.9 T and the hardness 9.35, but no field, magnetic hardness or energy product is given as a value where μ₀M is under 0.2 T.", "The dipolar part is summed over the spin density of the run without spin–orbit coupling. It leaves out each atom's field on itself, taking an atom to be all the points that lie nearest to it.", "In its projected form, r²SCAN sees the spin density only along the direction that is being tested, so a tilt of the spins away from that direction has no exchange field.", "The finest k-mesh has 2,800 points. The directions' energies are summed on it by tetrahedra, which have no smearing but converge more slowly with the k-mesh. The density, the spin and orbital moments and the elements' shares have a Gaussian smearing of 0.1 eV. The PAW data and the cutoff, of 528 eV, are the defaults of the DFT code."]}, "run_times": {"this_property": ["r²SCAN single point (6 atoms, 350 k-points, spin-polarised): 25 s on 4 vCPUs (Intel Xeon).", "NumPy and SciPy, dipolar sum over the spin density: 3 s on 4 vCPUs (Intel Xeon).", "r²SCAN single point with force-theorem magnetic anisotropy, continued from the converged state (6 atoms, 350 k-points, 2,800-point k-mesh for the non-self-consistent bands, spin-polarised): 4.1 min on 4 vCPUs (Intel Xeon).", "Together these used 18 vCPU-minutes."]}}